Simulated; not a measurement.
{"formula": "Ca2Ni3IrGe4", "space_group": "P-4m2", "property": "orbital make-up of the electronic states", "method": {"name": "r²SCAN, with Löwdin's projections of the states", "program": "our DFT code", "known_error": "In our tests on 61 crystals, our DFT code and VASP agreed within 0.05 eV on a centre and 1 point on a share nine times in ten, but another choice of orbitals often changes a share by 10 to 60% of itself, and typically moves a centre by 0.1 eV, or by 0.3 for an early metal's d and 0.7 for a metal's p."}, "notes": ["Our DFT code projects the states on free atoms' orbitals, made orthogonal by Löwdin's method, and our own script averages over energy, so counts and shares are approximate.", "A shell's centre is the mean energy of the middle 80% of its filled states, over all its element's atoms, and its marks are the means around their 10% and 90% points. Its count includes its share of the bonds, so a formally empty shell has one too.", "Energies are from the Fermi level, and states are counted down to −12 eV, or −17 for Ge 4s and Ge 4p. A shell may have gaps between its marks, so its centre is a mean and needn't be a level. Weight in a distant band can pull a mark far out, and the centre too.", "Densities of states are of both spins, and are converged to about 5%, except beside narrow peaks and in dips. Those at the Fermi level are averaged over about 0.1 eV, so beside a steep edge they take in its tail.", "The rest of the states lies in shells that aren't named, such as most elements' outer s, or in no orbital, as between the atoms. Most metals' empty p shells aren't projected on, so their neighbours' counts and shares take in part of that weight.", "The empty d shell of Ca is projected on for the shares, and not for the counts.", "The d shell of Ca is wide enough to take in part of the neighbours' states, so its weight at the Fermi level can be too high.", "These states are calculated without spin–orbit coupling, which would split Ir 5d."], "values": {"filled_shells": {"Ni 3d": {"electrons_per_atom": 8.9, "centre_eV": -2.13, "lower_mark_eV": -3.6, "upper_mark_eV": -1.1}, "Ir 5d": {"electrons_per_atom": 8.2, "centre_eV": -3.28, "lower_mark_eV": -5.4, "upper_mark_eV": -1.4}, "Ge 4s": {"electrons_per_atom": 1.5, "centre_eV": -9.14, "lower_mark_eV": -11.2, "upper_mark_eV": -3.8}, "Ge 4p": {"electrons_per_atom": 3.2, "centre_eV": -3.59, "lower_mark_eV": -6.6, "upper_mark_eV": -0.8}}, "states_at_the_fermi_level_per_eV_per_atom": 0.38, "mean_states_per_eV_per_atom_in_ranges_from_the_fermi_level": {"−1.5 to 0 eV": 0.59, "−0.3 to 0 eV": 0.4, "0 to 0.3 eV": 0.43, "0 to 1.5 eV": 0.41}, "shares_at_the_fermi_level_percent": {"Ge 4p": 32, "Ni 3d": 32, "Ca 3d": 15, "Ir 5d": 12, "Ge 4s": 2, "the rest": 7}, "states_at_the_fermi_level_per_eV_per_atom_of_its_element": {"Ca 3d": 0.28, "Ni 3d": 0.41, "Ir 5d": 0.45, "Ge 4s": 0.022, "Ge 4p": 0.31}}, "structure": {"cell": {"a": 4.029, "c": 10.087}, "sites": [["Ca", "2g", 0, 0.5, 0.2574], ["Ni", "1a", 0, 0, 0], ["Ni", "2g", 0, 0.5, 0.6268], ["Ir", "1b", 0.5, 0.5, 0], ["Ge", "1c", 0.5, 0.5, 0.5], ["Ge", "1d", 0, 0, 0.5], ["Ge", "2g", 0, 0.5, 0.8621]], "relaxed_in": "r²SCAN", "starting_structure": "a calculated one from the Alexandria database"}, "ground_state": {"method": "r²SCAN", "program": "our DFT code", "energy_above_hull_meV_per_atom": 13, "magnetic_order": "none"}, "notes_on_the_results": {"notes": ["Within 1.5 eV of the Fermi level the density of states, per eV and atom and averaged over about 0.1 eV, is highest (1.15) at the lower end of that range. Within 1.5 eV of the Fermi level it is lowest (0.26) at +1.45 eV."]}, "run_times": {"this_property": ["Our DFT code, r²SCAN single point with density of states, 2 runs (10 atoms, 324 k-points, 1,792-point k-mesh for the density of states): 36 to 41 s each on 16 vCPUs (Intel Xeon).", "Of these, the runs added for the analysis of the shells (methods run: r²SCAN) used 11 vCPU-minutes.", "Of these, the runs added for the analysis of the Fermi level (methods run: r²SCAN) used 9.6 vCPU-minutes.", "A calculation may also rest on runs that weren't added for it."]}}